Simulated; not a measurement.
{"property": "capture of carriers at a defect's level", "host": "wurtzite GaN", "formula": "GaN", "space_group": "P6_3mc", "defect": "As on a site of N next to Ca on a site of Ga", "symbol": "As_N–Ca_Ga", "level": "(+1/0)", "method": "Every value is calculated by DFT, and not measured, in our plane-wave PAW DFT code. Each is under its method's name: the screened hybrid HSE06; DD-r²SCAN, which is r²SCAN with a share of 1/ε∞ = 0.184 of unscreened exact exchange; the middle-range hybrid HISS; or plain r²SCAN, whose gap is too narrow. The cell has 156 sites, on r²SCAN's lattice, with one mean-value k-point and smooth cutoffs centred on 480 eV (HSE06 and HISS) and 510 eV (DD-r²SCAN and r²SCAN). Each charge's start came from a search of many sites, shapes and spins in r²SCAN and HSE06, on an earlier build. HSE06 relaxed those starts. To find two states that a downhill path joins, one charge's structure is then given the other charge and relaxed. Each method relaxed both states at those spins, and followed each along the line through the minima, with closed shells kept unpolarised. Lower electronic states were searched for at both minima's structures, and not at the other points. The points take a looser SCF tolerance than the default, which moved a test's energy by under 0.2 meV. Where the carrier leaves its orbital on the defect, the difference of the two curves is extended as a straight line. Levels have Kumagai and Oba's correction (Phys. Rev. B 89, 195205), and count from that method's own band edges. The ions beyond the cell are added, as a second vibration that a point charge displaces, to the relaxation energies, Huang–Rhys factors, light, barriers and cross-sections. Cross-sections follow Alkauskas, Yan and Van de Walle (Phys. Rev. B 90, 075202), on each method's anharmonic curves. All take HSE06's electron–phonon coupling with the bands within 26 meV of the edge, uncorrected for the cell's charge, and a point charge's Sommerfeld factor at HSE06's harmonic mean mass. That analysis is by our own code. There is no spin–orbit coupling, dispersion term, vibrational entropy or narrowing of the gap by vibrations.", "lab_check": {"result": "This kind missed most of the marks that were set before it was compared with measurements. Only its levels passed. The figures are HSE06's, mostly for Si, Ge and GaN, and no gate oxide or silicon nitride was checked.", "levels": "Passed in HSE06 and DD-r²SCAN, and missed in the other two. 55 of 57 were found, and missed by 0.13 eV on average (10% of the gap), and by up to 0.67. DD-r²SCAN's missed by 0.13, HISS's by 0.18 and r²SCAN's by 0.28. Differences within a host missed by 0.14 eV, which is 90% of their mean size, though those over 0.2 eV had the right sign in 93% of pairs. The only three in oxides (Ga₂O₃ and ZnO) were all about 0.4 eV too shallow (34 to 71% of their depth). HSE06's gaps of GaN and AlN are 8% too narrow, and the other hybrids' 5 to 16% too wide. Oxides' gaps may be further off.", "relaxation_energies": "Missed. 20 were too large by 0.17 eV on average (53% of the measured mean), as an offset and not a factor, and the other hybrids' were larger still. In GaN about 0.07 eV of that comes from how the measured ones are defined. Changes within a host were good to 28%, and those over 0.1 eV had the right sign in 96% of pairs. Ten phonon energies were 37% too low, largely as they leave out the ions beyond the cell.", "light": "Missed. All 16 energies were too low, by 0.45 eV on average (17%; DD-r²SCAN's missed by 12% and HISS's by 11%) and by up to 1.3 in ZnO, though changes over 0.2 eV within a host all had the right sign. Ten widths in GaN were within 11% on average, but their order was unreliable.", "cross_sections": "Missed badly. 30 of 44 got a value. The 16 that release under three times their relaxation energy were off by a median factor of 10, and by up to 10⁵. The other 14 were off by a median factor of about 6,000, and by up to 10¹⁰ or more, nearly all too low, as were all 7 at attractive centres.", "barriers": "Missed. The cross-sections' own had a value for only 11, which missed by 0.02 eV on average, or as much as their size. Of the 16 classical barriers on the curves, 8 were under 0.1 eV, and the rest were 0.12 to 2.3 eV. So a high barrier or a small cross-section here doesn't show that the real capture is slow."}, "known_error": "A random sample, of 69 levels of 25 defects, was repeated in HSE06 in a cell about twice as large, at one k-point. In gaps over 2 eV the levels moved by 0.3% of the gap on average, the relaxation energies by 1.5% of their mean and the barriers by 5% of theirs. In narrower gaps those were 1.3%, 7% and 27%, the last mostly in a few cases. Cross-sections typically moved under twofold, but at worst by over 10⁵ (in Ge). By the later, fuller set of those repeats, about one in nine distances between the minima, and one in seven Huang–Rhys factors, moved by 10% or more. Searching 26 crossings in all coordinates changed their barriers by about 20% of their mean, and lowered 5 by over 0.1 eV. In a small cell, VASP's HSE06 repeated 172 sums of the two relaxation energies to 0.3% of their mean in the wider gaps, and to 0.5% in the narrower. In one more it ended in another electronic state, and was 55% higher. A barrier that rests on an extended curve is rough. Searching 61 defects again, with three times the random moves, found a lower state at 7 of their 183 stable charges (4%).", "definitions": "Q is the mass-weighted distance along the straight line from the higher charge's minimum (x = 0) to the lower's (x = 1). A charge's relaxation energy is its energy at the other's structure above its own minimum. Its phonon energy is from the cell's curvature along Q about that minimum, and its Huang–Rhys factor counts the phonons in its relaxation. A barrier on the curves is the least classical energy at which the two states meet, with the carrier at its band's edge. Tunnelling or a crossing off the line can make a real activation energy far lower, and a repulsive centre's field adds to it. Marcus's is (released − λ)²/4λ, for the mean relaxation energy λ, where the two are within twofold. A capture is inverted if it releases more than the final charge's relaxation energy. Light's energies are vertical ones, between the level and that band's edge. They're given where they lie in the gap and both charges keep the carrier on the defect, and don't show that it glows. A width is at half height, for a Gaussian. It takes one vibration along the line for all those in the cell, and so is narrower than they would give wherever soft and stiff ones both take part. A cross-section is for direct capture by many phonons alone, into one final structure, and is the coefficient over √(3kT/m), with the density-of-states mass. It leaves out capture through excited or hydrogen-like states, other vibrations, Auger capture and light, so a real one can be far larger. The carrier is taken to be in its band, though many oxides trap holes by themselves. A host's atom between the sites, with an empty site beside it, has sometimes just swung aside by about 1 Å, with its bonds whole. A small v is a vacancy.", "notes_with_values_in_HSE06_unless_they_name_another_method": ["Some of these results are doubtful; see the notes after them."], "band_gap_eV": {"HSE06": 3.21, "DD-r²SCAN": 3.69, "HISS": 4.06, "r²SCAN": 2.36}, "level_above_valence_band_eV": {"HSE06": 0.83, "DD-r²SCAN": 0.88, "HISS": 1.11, "r²SCAN": 0.1}, "distance_between_the_minima_u½Å": {"HSE06": 12.05, "DD-r²SCAN": 11.45, "HISS": 10.31, "r²SCAN": 12.9}, "longest_move_of_an_atom_Å": {"HSE06": 1.02, "DD-r²SCAN": 0.96, "HISS": 0.84, "r²SCAN": 1.1}, "part_of_each_relaxation_energy_from_ions_beyond_the_cell_eV": 0.14, "states": [{"charge": 1, "net_spin_μB": 0, "structure_in_HSE06": "One Ca lies on a 4-fold site of Ga, with 3 N at 2.20 to 2.23 Å and 1 As at 2.67 Å. One As lies 0.86 Å from a 4-fold site of N, with 1 N at 2.00 Å, 3 Ga at 2.23 to 2.34 Å and 1 Ca at 2.67 Å. Those two atoms are 2.67 Å apart.", "relaxation_energy_eV": {"HSE06": 0.99, "DD-r²SCAN": 0.95, "HISS": 1.36, "r²SCAN": 0.37}, "phonon_energy_meV": {"HSE06": 27, "DD-r²SCAN": 27, "HISS": 31, "r²SCAN": 24}, "Huang_Rhys_factor": {"HSE06": 33.0, "DD-r²SCAN": 31.0, "HISS": 41.0, "r²SCAN": 11.0}}, {"charge": 0, "net_spin_μB": 1, "structure_in_HSE06": "One Ca lies 0.91 Å from a 4-fold site of Ga, with 6 N at 2.18 to 2.93 Å, 2 Ga at 2.68 to 2.69 Å and 1 As at 2.72 Å. One As lies on a 4-fold site of N, with 3 Ga at 2.30 to 2.31 Å and 1 Ca at 2.72 Å. Those two atoms are 2.72 Å apart.", "relaxation_energy_eV": {"HSE06": 2.25, "DD-r²SCAN": 2.45, "HISS": 2.64, "r²SCAN": 2.26}, "phonon_energy_meV": {"HSE06": 17, "DD-r²SCAN": 18, "HISS": 21, "r²SCAN": 17}, "Huang_Rhys_factor": {"HSE06": 120.0, "DD-r²SCAN": 130.0, "HISS": 120.0, "r²SCAN": 130.0}}], "electron_capture": {"reaction": "As_N–Ca_Ga(+1) + e⁻ → As_N–Ca_Ga(0)", "centre": "attractive", "energy_released_eV": {"HSE06": 2.38, "DD-r²SCAN": 2.81, "HISS": 2.94, "r²SCAN": 2.27}, "barrier_rests_on_an_extended_curve_in": "HSE06, DD-r²SCAN and HISS", "barrier_on_the_curves_eV": {"HSE06": 0.01, "DD-r²SCAN": 0.06, "HISS": 0.02, "r²SCAN": 0.0}, "Marcus's_barrier_eV": {"HISS": 0.11}, "emitted_light_eV": {"HSE06": 0.13, "DD-r²SCAN": 0.37, "HISS": 0.3}, "no_cross_section": "No usable electron–phonon coupling was obtained."}, "hole_capture": {"reaction": "As_N–Ca_Ga(0) + h⁺ → As_N–Ca_Ga(+1)", "centre": "neutral", "energy_released_eV": {"HSE06": 0.83, "DD-r²SCAN": 0.88, "HISS": 1.11, "r²SCAN": 0.1}, "barrier_on_the_curves_eV": {"HSE06": 0.04, "DD-r²SCAN": 0.01, "HISS": 0.09}, "Marcus's_barrier_eV": {"HISS": 0.1}, "absorbed_light_that_frees_the_carrier_eV": {"HSE06": 3.09, "DD-r²SCAN": 3.32, "HISS": 3.75, "r²SCAN": 2.36}, "doubts_on_the_cross_section": "A value over 3.2e-14 cm² passes what s-wave scattering allows at 300 K, so it only shows that the capture is very fast.", "direct_multiphonon_cross_section_at_300_K_cm²": {"HSE06": 2.4e-13, "DD-r²SCAN": 1.5e-13, "HISS": 7e-15, "r²SCAN": 9.4e-16}, "its_range_among_the_hybrids_in_decades": 1.5, "in_HSE06": {"coupling_eV_per_u½Å": 0.011, "coupling_taken_at": "As_N–Ca_Ga(+1)", "Sommerfeld_factor_at_300_K": 1.0, "coefficient_at_300_K_cm³_per_s": 2.4e-06, "cross_section_cm²": {"150 K": 4.2e-13, "450 K": 1.7e-13}, "its_activation_energy_near_300_K_eV": -0.02}}, "agreement_between_methods": {"the_level_lies": {"in the gap's lower half": "HSE06, DD-r²SCAN, HISS and r²SCAN"}, "the_lower_barrier_on_the_curves_is": {"neither, within 0.05 eV or both too high": "HSE06", "the hole's": "DD-r²SCAN", "the electron's": "HISS and r²SCAN"}, "the_electron's_capture_is": {"inverted": "HSE06, DD-r²SCAN, HISS and r²SCAN"}, "the_hole's_capture_is": {"not inverted": "HSE06, DD-r²SCAN, HISS and r²SCAN"}, "range_of_λ_among_the_hybrids_as_percent_of_its_mean": 21}, "atoms_in_HSE06": {"orbital_that_takes_the_carrier": "By Löwdin's projections at x = 0.44 and one k-point, which can make like atoms differ, it has 50% on As1 (mostly p) and 20% on N1 (mostly p), and 5% on the half of the atoms that is furthest from the defect.", "bonds_and_near_distances_that_change_most_Å_from_+1_to_0": ["N1–As1 1.997 → 3.329", "Ca1–N7 3.848 → 2.912", "N6–Ca1 3.836 → 2.908", "N5–Ca1 3.800 → 2.934", "Ga5–Ca1 3.296 → 2.689", "Ga4–Ca1 3.284 → 2.683"], "columns": "atom | place at x = 0, in Å from the defect's middle | move to x = 1, in Å | moments at x = 0 and 1, in μB | Bader charges likewise", "nearest_atoms": ["Ca1 | -1.16 0.55 0.36 | -0.80 0.47 0.42 | 0.00 0.08 | 1.45 1.40", "As1 | 1.16 -0.55 -0.36 | -0.91 0.30 0.19 | 0.00 0.51 | -0.43 -0.79", "N1 | 3.15 -0.43 -0.26 | 0.43 0.14 0.09 | 0.00 0.04 | -1.55 -1.67", "N2 | -1.22 2.67 -0.26 | 0.00 0.09 -0.05 | 0.00 0.03 | -1.73 -1.72", "N3 | -3.02 -0.45 -0.27 | -0.08 -0.04 -0.05 | 0.00 0.03 | -1.74 -1.72", "Ga1 | 2.17 1.07 0.80 | 0.00 -0.29 -0.20 | 0.00 0.03 | 1.47 1.50", "N4 | -1.22 0.58 2.59 | 0.03 -0.01 0.18 | 0.00 0.04 | -1.73 -1.73", "Ga2 | 0.38 -2.51 0.61 | -0.07 0.10 -0.02 | 0.00 0.03 | 1.50 1.50", "Ga3 | 0.39 -0.31 -2.56 | -0.07 0.02 0.09 | 0.00 0.03 | 1.53 1.52", "Ga4 | -2.83 3.38 0.44 | 0.00 0.15 -0.05 | 0.00 0.00 | 1.69 1.65", "Ga5 | -4.46 0.56 0.44 | -0.12 -0.06 -0.05 | 0.00 0.00 | 1.69 1.65", "N5 | -4.42 2.43 -0.18 | 0.06 -0.02 0.00 | 0.00 0.00 | -1.69 -1.69", "N6 | -2.82 3.34 2.40 | 0.05 -0.03 -0.03 | 0.00 0.00 | -1.69 -1.70", "N7 | -4.42 0.58 2.40 | 0.06 -0.01 -0.03 | 0.00 0.00 | -1.69 -1.70", "Ga6 | 5.24 0.70 0.53 | -0.06 -0.09 -0.06 | 0.00 0.01 | 1.63 1.68"]}, "curves_in_HSE06": {"columns": "x | Q in u½Å | the cell's energy in eV above its own minimum, of As_N–Ca_Ga(+1) | of As_N–Ca_Ga(0). Brackets mark a point that the curve leaves out, as one charge's electrons are changing their state there or before it, and a dash one that wasn't obtained.", "points": ["-0.34 | -4.09 | 2.671 | –", "-0.27 | -3.27 | 1.456 | (4.072)", "-0.20 | -2.36 | 0.636 | (3.216)", "-0.14 | -1.63 | 0.267 | (2.771)", "0.00 | 0.00 | 0.000 | 2.109", "0.11 | 1.34 | 0.107 | 1.699", "0.22 | 2.68 | 0.338 | 1.361", "0.33 | 4.02 | 0.596 | 1.077", "0.44 | 5.36 | 0.818 | 0.829", "0.56 | 6.70 | 0.963 | 0.600", "0.67 | 8.04 | 1.012 | 0.386", "0.78 | 9.37 | 0.977 | 0.197", "0.89 | 10.71 | 0.902 | 0.056", "1.00 | 12.05 | 0.846 | 0.000", "1.18 | 14.24 | 0.961 | 0.203", "1.30 | 15.71 | 1.296 | 0.634", "1.43 | 17.27 | (1.969) | 1.431", "1.56 | 18.80 | (3.031) | 2.630"]}, "host_crystal": {"primitive_cell_Å": ["3.1839 0.0000 0.0000", "-1.5920 2.7574 0.0000", "0.0000 0.0000 5.1846"], "supercell_matrix": [[3, -1, 1], [-2, -3, 2], [1, -2, -2]], "nearest_image_Å": 12.6, "means_over_directions_in_r²SCAN": {"optical_permittivity": 5.43, "static_permittivity": 9.95, "mean_longitudinal_optical_phonon_meV": 91}, "masses_of_one_band_and_valley_in_HSE06": {"electron": {"density_of_states": 0.2, "harmonic_mean": 0.2}, "hole": {"density_of_states": 1.4, "harmonic_mean": 0.51}}}, "notes_on_the_results": {"notes_with_values_in_HSE06_unless_they_name_another_method": ["In r²SCAN the search's lowest As_N–Ca_Ga(+1) had a net spin of 2 μB, but that method's values here are at HSE06's spin.", "At the other charge's structure As_N–Ca_Ga(+1) has a lower electronic state than the one whose values are given: by 0.19 eV in HSE06 (net spin 2 μB), 0.26 eV in DD-r²SCAN (net spin 2 μB), 0.26 eV in HISS (net spin 2 μB) and 0.15 eV in r²SCAN (net spin 2 μB).", "This As_N–Ca_Ga(0) lies 0.12 eV above the lowest that was found at that charge, and so is metastable. The level between the two charges' lowest states is at 0.71 eV from the valence band's edge.", "In HSE06, DD-r²SCAN and r²SCAN a curve has a hump between the minima, so the straight line is a poor path, and its barriers, phonon energies and cross-sections may be far off.", "In HISS the curves leave out one or more points at or between the minima, from where the energy or slope breaks from their trend, so barriers beyond that are less sure.", "In HISS an atom moves by over 0.6 Å, so one straight vibration describes the change only roughly."]}, "run_times": ["HSE06 relaxation and search for lower electronic states in our DFT code, 4 runs (156 atoms): 22 to 55 s each on one H100.", "HSE06 in our DFT code: both charges' relaxations, the points of both curves, and the searches for lower electronic states (156 atoms): 287 s on one H100.", "HSE06 relaxation of the perfect supercell, and band edges in the primitive cell, in our DFT code (156 atoms): 19 s on one H200.", "HSE06 electron–phonon couplings with the band edges in our DFT code (156 atoms): 62 s on one H100.", "DD-r²SCAN in our DFT code: both charges' relaxations, the points of both curves, and the searches for lower electronic states (156 atoms): 320 s on one H100.", "DD-r²SCAN relaxation of the perfect supercell, and band edges in the primitive cell, in our DFT code (156 atoms): 17 s on one H200.", "HISS in our DFT code: both charges' relaxations, the points of both curves, and the searches for lower electronic states (156 atoms): 346 s on one H100.", "HISS relaxation of the perfect supercell, and band edges in the primitive cell, in our DFT code (156 atoms): 28 s on one H200.", "r²SCAN in our DFT code: both charges' relaxations, the points of both curves, and the searches for lower electronic states (156 atoms): 1,001 s on 32 vCPUs (Intel Xeon 6975P-C).", "r²SCAN relaxation of the perfect supercell, and band edges in the primitive cell, in our DFT code (156 atoms): 12 s on one H200."]}